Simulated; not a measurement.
{"formula": "Sn3Ge", "space_group": "P-4m2", "property": "phonon spectrum", "method": {"name": "harmonic phonons by finite displacements in r²SCAN", "program": "The DFT code for the forces and phonopy 4.13 for the interpolation, with our own scripts for the force constants and sums", "known_error": "In our tests on crystals that r²SCAN makes metals without moments, the entropy at 298 K was typically 2% from the measured one and at worst 13% too low (13 crystals), the highest optical frequency at Γ, without any longitudinal shift, typically 4% and at worst 14% (14), and the zone's boundary wasn't tested."}, "notes": ["The force constants are from frozen waves at 7 distinct wavevectors, on a superlattice that is at least 12 Å across.", "The electrons are smeared by 0.15 eV, which weakens any anomaly that comes from the Fermi surface.", "The sums over the modes are given whether or not the crystal survives to each temperature, and leave out anharmonicity, thermal expansion and the electrons' part.", "The k-points can move a metal's low modes far: in our tests a denser mesh raised one by half in one metal, and made a large imaginary one real in another.", "An instability that the Fermi surface causes between the calculated wavevectors could be missed, as could a weak one to a uniform strain.", "The Debye temperature is that of a Debye spectrum with the same mean frequency, and can lie far from the usual one, which rests on the sound waves.", "The dispersion's lines are in the reciprocal axes of the conventional cell, and run from Γ up to the wave that doubles the primitive cell. A point with * is interpolated, which is least sure for the lowest branches, and can make a real mode imaginary.", "The values leave out spin–orbit coupling.", "The remaining notes are on the crystal's structure and ground state.", "r²SCAN puts grey tin, the reference for Sn, about 0.1 eV per atom too far below white tin, the metal (against the real difference in Mehl et al., arXiv:2010.07168). So a metal's formation energy can be about 0.1 eV too high for each Sn atom, as our fit to measured intermetallics also finds, with a wide scatter. That changes its energy above the hull only where elemental Sn is a competing phase."], "caution": "Some of these results are doubtful; see the notes after them.", "values": {"has_imaginary_modes": false, "highest_frequency_cm-1": 218, "optical_frequencies_at_gamma_cm-1": [47, 47, 159, 171, 189, 189, 214, 214, 214], "frequencies_at_zone_boundary_cm-1": {"R": [37, 39, 40, 41, 142, 152, 169, 178, 193, 206, 210, 215], "Z": [41, 41, 50, 50, 90, 99, 187, 187, 194, 209, 209, 218], "M": [44, 48, 48, 52, 152, 165, 171, 171, 191, 201, 202, 202], "X": [45, 51, 66, 69, 111, 117, 167, 180, 189, 203, 211, 212], "A": [66, 66, 67, 74, 132, 142, 153, 153, 192, 201, 203, 203]}, "dispersion_cm-1": {"(ζ, 0, 0)": {"ζ = 0": [0, 0, 0, 47, 47, 159, 171, 189, 189, 214, 214, 214], "ζ = 1/8*": [16, 21, 35, 48, 56, 154, 166, 189, 191, 210, 213, 214], "ζ = 1/4*": [31, 41, 49, 64, 72, 143, 158, 189, 191, 206, 212, 212], "ζ = 3/8*": [41, 51, 58, 71, 94, 130, 160, 186, 188, 203, 211, 212], "ζ = 1/2": [45, 51, 66, 69, 111, 117, 167, 180, 189, 203, 211, 212]}, "(ζ, ζ, 0)": {"ζ = 0": [0, 0, 0, 47, 47, 159, 171, 189, 189, 214, 214, 214], "ζ = 1/8*": [28, 30, 45, 55, 57, 149, 162, 190, 191, 208, 212, 213], "ζ = 1/4*": [46, 48, 63, 66, 92, 139, 153, 188, 190, 201, 208, 210], "ζ = 3/8*": [49, 50, 56, 56, 132, 150, 163, 183, 190, 198, 204, 206], "ζ = 1/2": [44, 48, 48, 52, 152, 165, 171, 171, 191, 201, 202, 202]}, "(0, 0, ζ)": {"ζ = 0": [0, 0, 0, 47, 47, 159, 171, 189, 189, 214, 214, 214], "ζ = 1/8*": [12, 12, 24, 49, 49, 150, 178, 189, 189, 213, 213, 214], "ζ = 1/4*": [25, 25, 48, 51, 51, 134, 187, 188, 188, 212, 212, 216], "ζ = 3/8*": [36, 36, 51, 51, 72, 116, 187, 187, 192, 210, 210, 217], "ζ = 1/2": [41, 41, 50, 50, 90, 99, 187, 187, 194, 209, 209, 218]}}, "density_of_states": {"bin_width_cm-1": 20, "percent_of_modes": [0, 4, 21, 10, 2, 3, 8, 4, 9, 16, 23]}, "mean_frequency_cm-1": 134, "mean_frequency_by_element_cm-1": {"Sn": 125, "Ge": 163}, "debye_temperature_of_the_mean_frequency_K": 258, "widest_gap_cm-1": 0, "zero_point_energy_meV_per_atom": 25.0, "vibrational_free_energy_meV_per_atom": {"50 K": 24, "100 K": 18, "200 K": -8, "298 K": -44, "600 K": -200, "1000 K": -467}, "vibrational_entropy_J_per_K_mol_atoms": {"50 K": 6.9, "100 K": 16.7, "200 K": 31.0, "298 K": 40.4, "600 K": 57.4, "1000 K": 70.1}, "isochoric_heat_capacity_J_per_K_mol_atoms": {"50 K": 10.1, "100 K": 18.0, "200 K": 22.7, "298 K": 23.9, "600 K": 24.7, "1000 K": 24.8}, "isochoric_specific_heat_at_298_K_J_per_g_K": 0.223, "mean_on_site_force_constant_N_per_m": {"Sn": 137, "Ge": 131}, "rms_displacement_along_one_axis_at_298_K_Å": {"Sn": 0.11, "Ge": 0.108}, "rms_displacement_along_one_axis_at_0_K_Å": {"Sn": 0.041, "Ge": 0.044}, "rms_displacement_by_axis_at_298_K_Å": {"Sn": {"c": 0.108, "perpendicular to c": 0.111}, "Ge": {"c": 0.11, "perpendicular to c": 0.108}}}, "structure": {"cell": {"a": 4.486, "c": 6.37}, "sites": [["Sn", "1a", 0, 0, 0], ["Sn", "2g", 0, 0.5, 0.266], ["Ge", "1c", 0.5, 0.5, 0.5]], "relaxed_in": "r²SCAN", "starting_structure": "an ordered model of a disordered alloy, made by putting other elements into a structure from the Materials Project or the Crystallography Open Database and relaxing it with the learned potential PET-OMat"}, "ground_state": {"method": "r²SCAN", "program": "dft", "energy_above_hull_meV_per_atom": 40, "magnetic_order": "none"}, "notes_on_the_results": {"notes": ["The zone's boundary is listed only where a wave doubles the cell. The softest mode there has 100% of its kinetic energy on Sn, and moves the atoms mostly perpendicular to c. Sn moves furthest.", "The spectrum has no gap wider than 6 cm⁻¹.", "It's calculated as a metal, without LO–TO splitting, so if the real crystal has a gap, the top of each band of modes may be too low."]}, "run_times": {"this_property": ["r²SCAN single point (4 atoms, 1,200 k-points): 25 s on 4 vCPUs (AMD EPYC).", "r²SCAN single point, 26 runs: from 13 s (4 atoms, 1,200 k-points) to 78 s (16 atoms, 300 k-points) on 16 vCPUs (AMD EPYC), summing to 16 min.", "phonopy, phonon spectrum and thermal properties from given force constants (4 atoms): 1 s on 4 vCPUs (AMD EPYC).", "phonopy, phonon density of states from given force constants (4 atoms): 2 s on 4 vCPUs (AMD EPYC).", "phonopy, phonon dispersion from given force constants (4 atoms): 1 s on 4 vCPUs (AMD EPYC).", "Together these used 4.2 vCPU-hours."]}}